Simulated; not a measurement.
{"formula": "CsNdNb2O7", "space_group": "Pmc2_1", "property": "orbital make-up of the electronic states", "method": {"name": "r²SCAN, with Löwdin's projections of the states", "program": "our DFT code", "known_error": "In our tests on 61 crystals, our DFT code and VASP agreed within 0.05 eV on a centre and 1 point on a share nine times in ten, but another choice of orbitals often changes a share by 10 to 60% of itself, and typically moves a centre by 0.1 eV, or by 0.3 for an early metal's d and 0.7 for a metal's p."}, "notes": ["Our DFT code projects the states on free atoms' orbitals, made orthogonal by Löwdin's method, and our own script averages over energy, so counts and shares are approximate.", "A shell's centre is the mean energy of the middle 80% of its filled states, over all its element's atoms, and its marks are the means around their 10% and 90% points. Its count includes its share of the bonds, so a formally empty shell has one too.", "What a shell has below the lowest energy that is counted, as in the 2s bands of N, O and F, is left out, so its count can be short.", "Energies are from the valence-band top, and states are counted down to −12 eV, or −17 for Cs 5p. A shell may have gaps between its marks, so its centre is a mean and needn't be a level. Weight in a distant band can pull a mark far out, and the centre too.", "The shares of the highest filled and the lowest empty state are means over any states that are degenerate with them. Those within 0.3 eV can differ, since a flatter band nearby can outweigh that state.", "The rest of the states lies in shells that aren't named, such as most elements' outer s, or in no orbital, as between the atoms. Most metals' empty p shells aren't projected on, so their neighbours' counts and shares take in part of that weight.", "The empty d shell of Cs isn't projected on, so the other atoms' shares take in part of that weight.", "The d shell of Nd is wide enough to take in part of the neighbours' states, so its weight in the filled states can be too high.", "These states are calculated without spin–orbit coupling, which would split Cs 5p.", "The remaining notes are on the crystal's structure and ground state.", "Nd is calculated as trivalent, with its 4f electrons held in the core, so their moment and levels are left out. Its PAW file is pslibrary's, regenerated with an added f projector that was set by agreement with VASP.", "The gap in r²SCAN is usually too narrow, but the 4f levels that are left out, above all Pr's and Tb's, can really lie inside a wide gap, and make the real one narrower still."], "structure": {"cell": {"a": 11.315, "b": 5.441, "c": 5.48}, "sites": [["Cs", "2a", 0, 0.2378, 0], ["Nd", "2b", 0.5, 0.2502, 0.0234], ["Nb", "4c", 0.2985, 0.249, 0.4875], ["O", "2b", 0.5, 0.1774, 0.4601], ["O", "4c", 0.1445, 0.2993, 0.4954], ["O", "4c", 0.3098, 0.0531, 0.1742], ["O", "4c", 0.3556, 0.4674, 0.7571]], "relaxed_in": "r²SCAN", "starting_structure": "a measured one from the Crystallography Open Database"}, "values": {"filled_shells": {"Cs 5p": {"electrons_per_atom": 5.9, "centre_eV": -6.08, "lower_mark_eV": -6.7, "upper_mark_eV": -5.0}, "Nd 5d": {"electrons_per_atom": 1.2, "centre_eV": -2.42, "lower_mark_eV": -4.2, "upper_mark_eV": -0.6}, "Nb 4d": {"electrons_per_atom": 2.5, "centre_eV": -3.32, "lower_mark_eV": -4.7, "upper_mark_eV": -1.6}, "O 2p": {"electrons_per_atom": 4.9, "centre_eV": -1.94, "lower_mark_eV": -4.2, "upper_mark_eV": -0.4}}, "shares_within_0.3_eV_of_the_valence_band_top_percent": {"O 2p": 94, "Nd 5d": 1, "Nb 4d": 1, "the rest": 3}, "shares_within_0.3_eV_of_the_conduction_band_bottom_percent": {"Nb 4d": 89, "O 2p": 8, "Nd 5d": 1, "the rest": 1}, "shares_of_the_highest_filled_state_percent": {"O 2p": 97, "the rest": 3}, "shares_of_the_lowest_empty_state_percent": {"Nb 4d": 91, "O 2p": 7, "Nd 5d": 2, "the rest": 1}}, "ground_state": {"method": "r²SCAN", "program": "our DFT code", "energy_above_hull_meV_per_atom": 13, "magnetic_order_without_4f_moments": "none"}, "notes_on_the_results": {"notes": ["The highest energy at which Cs 5p holds most of the states is −5.32 eV, and the next band begins 0.45 eV above that."]}, "run_times": {"this_property": ["Our DFT code, r²SCAN single point with density of states (22 atoms, 75 k-points, 500-point k-mesh for the density of states): 64 s on 16 vCPUs (AMD EPYC)."]}}